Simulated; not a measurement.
{"formula": "Lu3IrO7", "space_group": "P2_1/m", "property": "surface energy and band edges", "of": {"face": "(0 1 0)", "terminations": ["2 O, with LuIr at 0.27 Å beneath it as cut", "Lu2O3, with 2 O at 1.54 Å beneath it as cut"]}, "method": {"name": "r²SCAN on a slab", "program": "dft"}, "notes": ["The cut breaks 16.1 Lu–O (2.22 to 2.32 Å) and 2.7 Ir–O (1.96 Å) bonds per nm², for the two new faces together.", "The slab's two sides differ, so its energy and stress are their means, and any pair of numbers is in the order of the terminations.", "The slab is bare and stoichiometric. A learned potential (PET-OMat) chose its cut and starting positions, from which r²SCAN relaxed it, with its middle held.", "The values leave out spin–orbit coupling.", "The remaining notes are on the crystal's structure and ground state.", "The magnetic orders were compared without spin–orbit coupling, which is strong on Ir, and can change which is lowest.", "r²SCAN can choose the wrong magnetic order, or give one to a crystal that really has none."], "caution": "Some of these results are doubtful; see the notes after them.", "values": {"mean_surface_energy_J_per_m2": null, "ionisation_energy_eV": null, "electron_affinity_eV": null}, "structure": {"cell": {"a": 6.183, "b": 7.213, "c": 6.373, "beta": 109.15}, "sites": [["Lu", "2a", 0, 0, 0], ["Lu", "2e", 0.0655, 0.25, 0.5127], ["Lu", "2e", 0.5134, 0.25, 0.0568], ["Ir", "2d", 0.5, 0, 0.5], ["O", "2e", 0.146, 0.25, 0.872], ["O", "2e", 0.4047, 0.25, 0.3895], ["O", "2e", 0.8931, 0.25, 0.16], ["O", "4f", 0.1861, 0.539, 0.4603], ["O", "4f", 0.4164, 0.5346, 0.1698]], "relaxed_in": "r²SCAN", "starting_structure": "a guess, made by putting other elements into another crystal's structure, and relaxing or resizing it with learned potentials", "slab": {"atoms": 132, "thickness_A": 21.6, "surface_cell": {"a": 6.37, "b": 11.91, "gamma": 78.8}}}, "ground_state": {"method": "r²SCAN", "program": "dft", "energy_above_hull_meV_per_atom": 33, "magnetic_order": "antiferromagnetic"}, "notes_on_the_results": {"notes": ["More than 3.5 Å below the face, neighbouring atoms move 0.5 Å against each other as the slab relaxes, so it may no longer be a piece of this crystal. So its figures are unreliable, and none is given as a value.", "The remaining notes are on the crystal's structure and ground state.", "The crystal's relaxation began in space group Cmcm with 22 atoms in the primitive cell, and didn't keep that symmetry.", "The pattern of the opposed spins is in doubt, since the order that was lowest in rougher runs seems to lack a change of structure by which the ground state gained.", "Against the structure on which the magnetic orders were first compared, the lowest one's relaxation strains the crystal by up to 1.9% and shifts atoms by up to 0.16 Å.", "The ground state's band edges weren't searched for again with spin–orbit coupling, so its gap with that may be too wide.", "Without a U, the gap in r²SCAN of a compound with moments on an open d shell can be several times too narrow.", "By the formula's charges, its Ir has four 5d electrons, and in an octahedron spin–orbit coupling usually leaves such an ion with no moment (J = 0). So the real crystal may well have no moments on Ir, and no order of them. In our tests K₂OsBr₆ and Ba₂YIrO₆ kept their moments even with the coupling, though both are really non-magnetic (Warzanowski et al., doi:10.1103/PhysRevB.108.125120, 2023; and Hammerath et al., arXiv:1707.06027, 2017)."], "on_the_method": {"known_error": "None applies, since it gives no value."}}, "run_times": {"this_property": ["The learned potential PET-OMat, first guess at the structure, which DFT may not use (44 atoms): 7 s on 4 vCPUs (AMD EPYC).", "The learned potential PET-OMat, screening and relaxations of candidate slabs, 6 runs: from 16 s (at most 96 atoms) to 12 min (at most 164 atoms, 5 faces) on 16 vCPUs, summing to 39 min.", "r²SCAN single point, 18 runs (spin-polarised): from 32 s (44 atoms, 60 k-points) to 28 min (132 atoms, 40 k-points, cell with vacuum) on 16 vCPUs (Intel Xeon), summing to 2.5 h.", "r²SCAN single point, 9 runs (spin-polarised, cell with vacuum): from 13 min (88 atoms, 72 k-points) to 48 min (220 atoms, 24 k-points) on 32 vCPUs (Intel Xeon), summing to 3.6 h.", "r²SCAN relaxation in a fixed cell, 6 runs (spin-polarised, cell with vacuum): from 4.4 min (44 atoms, 16 k-points, 9 steps) to 28 min (132 atoms, 6 k-points, 17 steps) on 16 vCPUs (Intel Xeon), summing to 90 min.", "r²SCAN relaxation in a fixed cell, 2 runs (12 k-points, spin-polarised, cell with vacuum): 18 min (132 atoms, 7 steps) and 49 min (220 atoms, 11 steps) on 32 vCPUs (Intel Xeon).", "r²SCAN single point with band energies, 3 runs (spin-polarised): from 16 s (44 atoms, 18 k-points, bands at 1 k-point) to 25 min (132 atoms, 15 k-points, bands at 17 k-points, cell with vacuum) on 16 vCPUs (Intel Xeon), summing to 26 min.", "r²SCAN single point with band energies, 2 runs (spin-polarised, cell with vacuum): 18 min (88 atoms, 72 k-points, bands at 20 k-points) and 85 min (220 atoms, 24 k-points, bands at 14 k-points) on 32 vCPUs (Intel Xeon).", "HSE06 single point with band energies (44 atoms, 18 k-points, bands at 5 k-points, spin-polarised): 3.4 min on 32 vCPUs (Intel Xeon).", "HSE06 single point (44 atoms, 12 k-points, spin-polarised, cell with vacuum): 13 min on 16 vCPUs (Intel Xeon).", "Together these used 291 vCPU-hours.", "These runs were for 6 cuts of its faces together."]}}